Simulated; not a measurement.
{"formula": "Cs3Tm11Te18", "space_group": "C2/m", "property": "refractive index and optical absorption", "method": {"name": "r²SCAN+rVV10 by independent particles, moved to HSE06's gap, without excitons, local fields, phonons or spin–orbit coupling", "program": "our DFT code", "known_error": "We have no test with 4f electrons held in the core, and in our tests on 54 other crystals with direct gaps over 1.2 eV, it missed the refractive index measured below the gap by 3% on average."}, "notes": ["If p, d or f levels of Te form a band edge, spin–orbit coupling mixes them, which can brighten a weak or forbidden transition, though not one that parity forbids, and can shrink the spread between polarisations. The 4f electrons of Tm are held in the core, so every transition from or to them is missing, and the real crystal can absorb light below these onsets.", "The onsets share the error of HSE06's gap. In our tests on six semiconductors with 4f electrons in the core, HSE06's gap was narrower than the measured one, mostly an edge of absorption, by 0.35 eV on average and by up to 0.6.", "Coordinates of k are in the reciprocal axes of the conventional cell.", "The remaining notes are on the crystal's structure and ground state.", "Tm is calculated as trivalent, with its 4f electrons held in the core, so their moment and levels are left out. Its PAW file is pslibrary's, regenerated with an added f projector that was set by agreement with VASP.", "Tm's empty 4f level may really lie below the conduction band, and narrow the gap.", "Without spin–orbit coupling, a narrow gap in r²SCAN+rVV10 of a compound of Sb, Te, Hg or Tl can be too wide as well as too narrow.", "With spin–orbit coupling a gap in r²SCAN+rVV10 is usually too narrow, so it needn't be nearer the real one than the gap without.", "The ground state's values with spin–orbit coupling are our DFT code's without it, plus the changes that VASP finds in r²SCAN, since our DFT code can't add it with our PAW files that hold 4f electrons in the core."], "caution": "Some of these results are doubtful; see the notes after them.", "values": {"refractive_index_at_long_wavelengths": 2.69, "electronic_permittivity": 7.23, "refractive_index_at_589_nm": 3.11, "refractive_index_at_589_nm_by_polarisation": {"at 40° from c": 2.99, "at 30° from a": 3.12, "along b": 3.21}, "birefringence_at_long_wavelengths": 0.112, "birefringence_at_589_nm": 0.216, "abbe_number": null, "onset_of_direct_absorption_at_1_per_μm_eV": 2.04, "onset_above_band_gap_eV": 0.57, "onset_of_direct_absorption_at_10_per_μm_eV": 2.61, "direct_absorption_at_589_nm_per_μm": 1.1, "efficiency_of_an_ideal_solar_cell_0.5_μm_thick_by_direct_absorption_percent": 17.5}, "structure": {"cell": {"a": 26.596, "b": 4.321, "c": 20.099, "beta": 100.41}, "sites": [["Cs", "2a", 0, 0, 0], ["Cs", "4i", 0.3032, 0, 0.4094], ["Tm", "2d", 0, 0.5, 0.5], ["Tm", "4i", 0.0327, 0, 0.7596], ["Tm", "4i", 0.0929, 0, 0.3732], ["Tm", "4i", 0.2034, 0, 0.0714], ["Tm", "4i", 0.338, 0, 0.1824], ["Tm", "4i", 0.3463, 0, 0.775], ["Te", "4i", 0.0755, 0, 0.2182], ["Te", "4i", 0.0807, 0, 0.5167], ["Te", "4i", 0.1336, 0, 0.7169], ["Te", "4i", 0.2088, 0, 0.9221], ["Te", "4i", 0.2324, 0, 0.2236], ["Te", "4i", 0.3274, 0, 0.6195], ["Te", "4i", 0.3721, 0, 0.9303], ["Te", "4i", 0.4385, 0, 0.1379], ["Te", "4i", 0.4946, 0, 0.6502]], "relaxed_in": "r²SCAN+rVV10", "starting_structure": "a calculated one from the Materials Project"}, "ground_state": {"method": "r²SCAN+rVV10", "program": "our DFT code", "energy_above_hull_meV_per_atom": 0, "magnetic_order_without_4f_moments": "none"}, "notes_on_the_results": {"notes": ["Every transition is moved up by 0.31 eV, which makes the least direct gap 1.53 eV, as in HSE06. The band gap in HSE06 is 1.47 eV, and without phonons nothing is absorbed between the two.", "The transition across r²SCAN+rVV10's least direct gap, at the zone-boundary point k = (1, 0, −0.5), is forbidden or nearly so: its Kane energy 2|p|²/m is under 0.01 eV. The first transition at that point whose mean Kane energy is 1 eV or more lies 0.92 eV higher.", "Direct absorption that is under 1 per μm, but can still matter in a thick piece, begins at the least direct gap of 1.53 eV.", "Some polarisation reaches 1 per μm at 1.75 eV, and at 2.36 eV all of them do, a spread of 0.61 eV. The first polarisation lies along b and the last at 29° from c, 90° apart. In between, the strongest absorption falls back to 1.4 per μm, at 2.07 eV.", "Up to 9 eV, the mean ε₂, smoothed by 0.1 eV, has peaks of 8.9 at 3.1 eV and 8.8 at 6.0 eV.", "Light of 589 nm lies above the direct gap, so the index there is the real part of a complex one, which we haven't tested and which can change fast with the wavelength. The mean index rises by 0.6037 from 656 to 486 nm, for an Abbe number of 3.5, which doesn't count, since the crystal absorbs at or near those wavelengths.", "Sunlight (AM1.5G) offers 30.0 mA/cm² above the band gap of 1.47 eV, of which a film 500 nm thick on a mirror, with no reflection at its front, absorbs 16.4 by direct transitions. With only the radiative loss of a perfect absorber with that gap, a film's efficiency would be 17.5%.", "Spin–orbit coupling, which is left out, narrows the least direct gap by an estimated 0.22 eV, and may move the onsets by as much. The absorption at 589 nm could then be much stronger.", "The remaining notes are on the crystal's structure and ground state.", "The ground state's band edges weren't searched for again with spin–orbit coupling, so its gap with that may be too wide."]}, "run_times": {"this_property": ["Our DFT code, HSE06 single point with band energies (32 atoms, 5 k-points, bands at 6 k-points): 10 min on 32 vCPUs (AMD EPYC).", "Our DFT code, r²SCAN+rVV10 single point with independent-particle optics (32 atoms, 20 k-points, 465 bands, k·p interpolation between the k-points): 2.2 min on 16 vCPUs (AMD EPYC).", "Our DFT code, r²SCAN+rVV10 single point with independent-particle optics (32 atoms, 20 k-points, 1 k-point for the optics, 109 empty bands): 65 s on 16 vCPUs (AMD EPYC).", "Together these used 6.2 vCPU-hours."]}}